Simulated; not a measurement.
{"formula": "Ag6ZnGa8", "space_group": "R-3", "property": "optical response and colour of a metal", "method": {"name": "r²SCAN", "program": "dft", "known_error": "In our tests on 21 metals, its reflectance near 633 nm missed the measured one by 4 percentage points in the median, but by 19 to 28 in copper, TiN and AuAl₂, and in an earlier test by 38 in VN."}, "notes": ["The spectrum is that of independent particles, without local fields or spin–orbit coupling. The free electrons' damping isn't calculated, but taken as 0.1 eV. The transitions between bands are smeared by 0.1 eV, and their lifetimes, which would smooth peaks and dips, are left out.", "A reflectance is a flat surface's at normal incidence, and the colour is that of its mirror reflection in daylight. They and ε are means over polarisations. The film is free-standing and has that mean ε, and the sunlight is AM1.5G. The sphere is far smaller than the wavelength, and a value for a range is a mean over photon energy.", "r²SCAN puts the filled d bands of Ag too high, so any transitions from them begin too low, in a true metal by some tenths of an eV.", "The lowest plasmon is taken as the first energy at which ε₁ rises through zero with an ε₂ under 2, or under 5 if that zero is sharp. The strongest peak of energy loss can lie far higher. Over 8 eV ε₁ often grazes zero, so the plasmon can be many eV wide, and another zero could have counted. Its energy hasn't been tested against measurement."], "values": {"unscreened_plasma_energy_of_free_electrons_eV": 5.47, "least_unscreened_plasma_energy_over_polarisations_eV": 4.49, "polarisation_of_plasmon_and_onset": "across c", "lowest_plasmon_eV": 11.51, "interband_onset_eV": null, "reflectance_percent": {"450 nm": 76, "550 nm": 75, "633 nm": 76, "650 nm": 76}, "permittivity_at_633_nm": {"ε1": -22, "ε2": 27}, "interband_ε2": {"0.5 eV": 137, "0.75 eV": 85, "1 eV": 66, "1.25 eV": 51, "1.5 eV": 40, "2 eV": 26, "3 eV": 11, "5 eV": 3.6}, "plasmonic_quality_−ε1/ε2_at_633_nm": 0.81, "colour_CIELAB": {"L*": 90, "a*": 0, "b*": 0, "C*": 0}, "sunlight_absorbed_by_an_opaque_piece_percent": 23, "daylight_through_a_10_nm_film_percent": 15, "width_of_hyperbolic_range_eV": 0.0, "absorption_of_a_small_sphere_in_water_um2_per_um3": {"400 to 700 nm": 8.6, "700 to 1350 nm": 2.4}, "mean_interband_ε2_from_800_to_2500_nm": 69}, "structure": {"cell": {"a": 7.5, "c": 16.492}, "sites": [["Ag", "18f", 0.0487, 0.2507, 0.6419], ["Zn", "3a", 0, 0, 0], ["Ga", "6c", 0, 0, 0.2294], ["Ga", "18f", 0.0087, 0.3302, 0.1403]], "relaxed_in": "r²SCAN", "starting_structure": "a calculated one from the Alexandria database"}, "ground_state": {"method": "r²SCAN", "program": "dft", "energy_above_hull_meV_per_atom": 77, "magnetic_order": "none"}, "notes_on_the_results": {"notes": ["The free electrons' plasma energy is 5.47 eV (5.9 across c and 4.5 along c). The plasmon is given for light polarised across c, where the crystal conducts best. With the transitions between bands, the lowest plasmon lies at 11.51 eV, where that polarisation's ε₁ rises through zero and ε₂, with the free electrons' part, is 0.93.", "For light polarised across c, the ε₂ of the transitions between bands is already over 1 at 0.3 eV, the lowest energy that is looked at, so no onset is given. A clear window, in which it stays under 1 just above the plasmon, is looked for only where the plasmon lies under 5 eV.", "At 633 nm, by axis, ε is −29 + 24i across c and −9.0 + 32i along c. Depending on the polarisation, it reflects 80% across c and 66% along c, a contrast of 14 points.", "The absorption of a small sphere of it in water has no strong, clear peak between 0.5 and 5 eV, but rises to 147 μm² per μm³ by 5 eV. The sphere's plasmon needs ε₁ near −3.5 and a small ε₂."]}, "run_times": {"this_property": ["r²SCAN single point with independent-particle optics (15 atoms, 324 k-points, 195 bands, k·p interpolation between the k-points): 39 s on 16 vCPUs (AMD EPYC)."]}}